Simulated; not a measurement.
{"formula": "SrNb2V2O11", "space_group": "R-3m", "property": "lattice thermal conductivity", "of": {"temperature_K": 300}, "method": {"name": "harmonic phonons by finite displacements in r²SCAN", "program": "Our DFT code for the forces and phonopy 4.13 for the interpolation, with our own scripts for the force constants and sums", "known_error": "In our tests of r²SCAN, 11 of 136 crystals with a measured structure had an imaginary mode, and in 7 crystals whose lowest mode was at 20i to 73i cm⁻¹, VASP's lay within 9 cm⁻¹ of it."}, "notes": ["The remaining notes are on the crystal's structure and ground state.", "In our tests on thirteen oxides of pentavalent V, the gap in r²SCAN was from 13% narrower than the measured one to 30% wider, and more often wider."], "structure": {"cell": {"a": 5.548, "c": 26.999}, "sites": [["Sr", "3a", 0, 0, 0], ["Nb", "6c", 0, 0, 0.1289], ["V", "6c", 0, 0, 0.3929], ["O", "6c", 0, 0, 0.3325], ["O", "9d", 0.5, 0, 0.5], ["O", "18h", 0.1607, 0.8393, 0.0787]], "relaxed_in": "r²SCAN", "starting_structure": "a calculated one, made by putting other elements into a structure from the Materials Project or the Crystallography Open Database and relaxing it with the learned potential PET-OMat"}, "values": {"conductivity_W_per_m_K": null}, "ground_state": {"method": "r²SCAN", "program": "our DFT code", "energy_above_hull_meV_per_atom": 5, "magnetic_order": "none"}, "notes_on_the_results": {"notes": ["No conductivity was calculated, since the Boltzmann equation needs every phonon to be real.", "There are imaginary modes at 4 of the 4 wavevectors that were calculated. The lowest calculated mode is 69i cm⁻¹ at Γ. It has 53% of its kinetic energy on O and 42% on Sr, and moves the atoms mostly perpendicular to c. So the crystal would distort at 0 K, unless zero-point motion prevents it. Heat can make such a structure stable, which harmonic phonons can't show."]}, "run_times": {"this_property": ["Our DFT code, r²SCAN single point (16 atoms, 128 k-points): 13 s on 4 vCPUs (Intel Xeon).", "Our DFT code, r²SCAN single point, 54 runs: from 6 s (16 atoms, 128 k-points) to 41 s (32 atoms, 64 k-points) on 16 vCPUs, summing to 20 min.", "Our DFT code, r²SCAN DFPT permittivity and Born charges with their ground state (16 atoms, 64 k-points, further k-points of its own for the field's response): 13 s on 16 vCPUs (AMD EPYC).", "phonopy, phonon spectrum and thermal properties from given force constants (16 atoms): 11 s on 4 vCPUs (Intel Xeon).", "phonopy, phonon density of states from given force constants (16 atoms): 5 s on 4 vCPUs (Intel Xeon).", "Together these used 5.3 vCPU-hours."]}}